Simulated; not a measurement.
{"formula": "K3NaSi4", "space_group": "P2_1/c", "property": "elastic stiffness", "method": {"name": "r²SCAN, from the stresses under strains of about 1% with the atoms relaxed, at 0 K", "program": "dft", "known_error": "In our tests of r²SCAN on semiconductors and insulators without moments, the bulk modulus was typically 6% from the measured one (167 crystals), and the shear modulus 4%, mostly too high (57)."}, "notes": ["The constants are the independent ones, in Voigt's notation, with x along a and y in the plane of a and b.", "The first three moduli are a polycrystal's, as Hill's means of Reuss's and Voigt's bounds, and they give the sound speeds and the Debye temperature. The hydrostatic bulk modulus is a single crystal's, in the limit of zero pressure. The minimum conductivity is Cahill's estimate of what vibrations alone would carry in the same solid fully disordered, at high temperature, and isn't the crystal's.", "An elastically stable crystal can still have unstable vibrations.", "The remaining notes are on the crystal's structure and ground state.", "The gap in r²SCAN is typically 20 to 30% too narrow, by our tests."], "values": {"bulk_modulus_GPa": 18.3, "shear_modulus_GPa": 10.2, "young_modulus_GPa": 25.9, "poisson_ratio": 0.26, "elastically_stable": true, "elastic_constants_GPa": {"C11": 34.3, "C12": 7.2, "C13": 12.9, "C22": 34.9, "C23": 14.0, "C33": 27.8, "C44": 10.9, "C55": 12.0, "C66": 8.8, "C15": 1.5, "C25": -0.3, "C35": -1.4, "C46": -0.6}, "density_g_per_cm3": 1.71, "hydrostatic_bulk_modulus_GPa": 18.3, "bulk_modulus_bounds_GPa": [18.3, 18.3], "shear_modulus_bounds_GPa": [9.9, 10.5], "universal_anisotropy_index": 0.31, "bulk_over_shear_modulus": 1.79, "young_moduli_along_x_y_z_GPa": [27.9, 27.8, 18.9], "linear_compressibilities_along_x_y_z_per_TPa": [18.5, 17.4, 18.7], "longitudinal_sound_speed_km_per_s": 4.33, "transverse_sound_speed_km_per_s": 2.45, "mean_sound_speed_km_per_s": 2.72, "debye_temperature_K": 259, "minimum_lattice_thermal_conductivity_W_per_m_K": 0.52}, "structure": {"cell": {"a": 6.713, "b": 13.811, "c": 11.6, "beta": 114.02}, "sites": [["K", "4e", 0.1264, 0.1432, 0.0697], ["K", "4e", 0.2662, 0.5234, 0.2355], ["K", "4e", 0.2851, 0.1131, 0.4749], ["Na", "4e", 0.4327, 0.7162, 0.6284], ["Si", "4e", 0.0756, 0.1929, 0.7681], ["Si", "4e", 0.1529, 0.6289, 0.9366], ["Si", "4e", 0.2199, 0.5847, 0.7549], ["Si", "4e", 0.2895, 0.7499, 0.8384]], "relaxed_in": "r²SCAN", "starting_structure": "a calculated one from the Materials Cloud three-dimensional crystals database, as copied in the data set Massive Atomic Diversity"}, "ground_state": {"method": "r²SCAN", "program": "dft", "energy_above_hull_meV_per_atom": 0, "magnetic_order": "none"}, "run_times": {"this_property": ["r²SCAN relaxation in a fixed cell for the elastic constants, 9 runs (32 atoms, 24 k-points): from 24 s to 69 s (both of those: 4 steps) on 16 vCPUs, summing to 6.7 min."]}}